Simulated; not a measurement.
{"material": "amorphous SiO₂/largely crystalline HfO₂ with an oxide layer of 75% Po and 25% Ra", "family": "dipole layers between amorphous silica and largely crystalline hafnia", "design": {"dopant": "Ra", "codopant": "Po", "share": 75}, "added_cations_1e14_per_cm2": {"Po": 5.44, "Ra": 1.81}, "method": "Learned potentials made this structure. NEP89 quenched the two films, and PET-MAD relaxed them, and then, with every mass set to 25 u, melted the middle of the stack at 5000 K, held it at 3200 K for 4.5 ps, cooled it to 1400 K in 9 ps and then to 100 K, and relaxed it. r²SCAN at 500 eV (PAW, Γ point, dipole correction) then relaxed it for up to 12 steps, towards 0.12 eV/Å. Atoms tagged 0 stayed where the potentials put them, and those tagged 2 moved as one body. The undoped stacks' and crystalline oxides' values were calculated beforehand in the DFT code, with the same PAW files. A threshold shift is the vacuum step of a blank, which is the same stack with a layer of HfO₂, less this stack's.", "check_against_measurements": "This method missed its check: for six elements, differences between mean shifts were 0.32 V off, where 0.25 was allowed and predicting no change gives 0.44. That supports a large change's direction, and not its size. The other quantities are unchecked. No measured shift was compared for Po. No measured shift was compared for Ra.", "limits": "There is no silicon channel, gate metal or fixed charge, and the layer was put at the interface by hand. The potentials have no explicit long-range electrostatics. PET-MAD's energies favour large dipoles more than r²SCAN's do, so it probably exaggerates differences between layers. The slab's free faces can set its gap. The melt's height is fixed by an assumed volume for each oxide, which the added thickness mostly repeats.", "note": "This is one small glass. Its step scatters from glass to glass by 0.6 to 1.2 V, depending on the layer, so only the mean of many is a prediction. A state's shares are as the DFT code divides it among the atoms, and another division would give other shares.", "zero_of_the_shifts": "The blank only adds HfO₂ to HfO₂, which should shift nothing, yet its vacuum step lies 0.26 ± 0.05 V from that of the stack with no layer, for an unknown cause. So the zero of these shifts is unsure by about that much, and those from the blank were mostly more negative than the measured ones.", "threshold_shift_of_all_cells_V": {"mean": -1.266, "standard_error": 0.074, "cells": 126, "mean_from_the_stack_with_no_layer": -0.997}, "r2SCAN": {"vacuum_step_hafnia_less_silica_eV": -2.376, "slab_gap_eV": 1.103, "highest_filled_state_shares": {"O": 0.93, "Si": 0.07, "Hf": 0.0, "Po": 0.0, "Ra": 0.0}, "lowest_empty_state_shares": {"O": 0.49, "Si": 0.02, "Hf": 0.02, "Po": 0.47, "Ra": 0.0}, "threshold_shift_V": 0.958, "largest_force_left_eV_per_angstrom": 0.217, "dopants": {"Po": {"effective_coordination_number": 3.66, "oxygen_bond_angstrom": 2.082, "share_of_its_oxygens_on_Si": 0.17, "share_of_its_oxygens_on_Hf": 0.74}, "Ra": {"effective_coordination_number": 6.37, "oxygen_bond_angstrom": 2.826, "share_of_its_oxygens_on_Si": 0.15, "share_of_its_oxygens_on_Hf": 0.92}}, "Si_O_Si_bridges": 45, "oxygens_on_one_Si": 6, "O_O_bonds": 0}, "structure_from_the_learned_potentials": {"cell_angstrom": [10.5, 10.5, 30.0], "elements": "O O O O O O Si O O O O O Si Si O O Si O O Si O O Si Si O O O Si O Si Si O O O O O Si O O O Si O O Si Si Si O Si Si Si Si Si O O Si Si O O O O O Si O O Si O O O O O O O Hf O Hf Hf O Hf Hf Hf O Hf O O O O O O O Hf Hf O Hf Hf O O O O Hf O O O Hf O O O O Hf O O O O O Hf O O O Hf Hf Hf O Hf O O O Hf Hf O O O O O O O O O O Hf Hf O O O Hf O Po O Po O O O O O O O O Po O Po Ra Po O Ra O Po O O", "tags": "1101110100001111010000111111010101100110101000101111100111111001100000012111212122221221212121112122112121121112211121111222212211221222212111221111111111111111111111", "positions_angstrom": [[10.352, 2.979, 11.447], [2.801, 3.663, 12.602], [5.738, 10.232, 6.386], [2.248, 6.981, 11.855], [6.039, 1.966, 13.27], [3.555, 2.826, 7.202], [6.43, 6.566, 7.614], [3.066, 8.959, 13.402], [1.25, 0.537, 7.499], [0.655, 1.933, 5.379], [3.642, 8.702, 6.824], [6.142, 5.999, 9.136], [6.674, 3.391, 12.782], [5.141, 6.846, 10.076], [10.042, 1.336, 9.198], [8.102, 8.628, 11.66], [0.728, 7.141, 8.015], [2.296, 2.02, 9.492], [9.621, 7.134, 5.469], [8.644, 1.46, 8.354], [10.139, 5.967, 7.773], [3.02, 0.403, 5.706], [5.244, 5.955, 12.872], [0.135, 0.782, 13.668], [5.123, 0.446, 17.45], [10.26, 2.337, 13.973], [0.08, 8.258, 12.017], [2.69, 7.368, 13.404], [0.461, 9.756, 5.274], [6.576, 8.437, 12.079], [0.999, 1.764, 8.536], [4.785, 5.862, 11.324], [2.16, 6.698, 7.363], [0.948, 7.424, 9.614], [6.586, 3.544, 11.199], [4.944, 6.432, 6.9], [1.363, 0.512, 5.883], [7.611, 2.461, 9.108], [9.565, 0.093, 12.682], [7.773, 0.113, 8.127], [3.736, 2.002, 8.506], [8.379, 9.39, 5.957], [8.221, 3.671, 13.21], [7.14, 9.61, 7.014], [4.124, 10.233, 6.764], [3.674, 7.267, 7.535], [6.36, 0.95, 10.891], [10.28, 2.947, 6.364], [1.328, 8.075, 11.017], [9.302, 8.981, 12.669], [2.718, 10.196, 12.361], [6.353, 2.382, 10.08], [3.908, 8.281, 16.402], [0.056, 8.493, 7.42], [9.87, 8.713, 5.967], [5.621, 0.705, 12.296], [0.182, 4.841, 13.053], [2.152, 9.482, 11.009], [10.494, 0.15, 15.172], [1.571, 0.422, 17.423], [6.496, 8.539, 16.39], [9.252, 5.818, 6.416], [8.962, 2.128, 6.902], [5.716, 8.208, 10.749], [9.802, 3.474, 12.897], [9.746, 4.379, 5.773], [3.961, 7.389, 9.13], [6.796, 8.162, 7.678], [7.65, 5.815, 6.822], [4.055, 0.388, 8.257], [0.745, 3.134, 7.679], [4.887, 2.596, 9.502], [5.25, 6.606, 23.196], [8.58, 4.168, 20.357], [5.409, 0.057, 19.534], [8.332, 9.455, 15.925], [5.249, 2.722, 24.67], [6.717, 7.837, 20.449], [3.499, 4.018, 24.3], [1.606, 0.375, 19.467], [1.75, 2.723, 24.672], [7.001, 9.269, 24.297], [10.5, 0.239, 22.911], [7.0, 2.768, 22.715], [10.494, 1.776, 19.016], [5.252, 7.974, 24.667], [5.249, 10.414, 24.722], [8.485, 4.553, 16.852], [3.498, 2.767, 22.715], [2.08, 5.028, 18.595], [3.5, 9.269, 24.297], [8.946, 8.535, 14.177], [6.997, 4.018, 24.299], [0.063, 3.134, 20.582], [7.361, 9.626, 19.692], [1.826, 6.893, 21.151], [3.5, 0.24, 22.908], [0.1, 4.338, 18.898], [8.748, 6.604, 23.197], [0.003, 8.019, 22.711], [10.269, 9.85, 20.05], [8.798, 1.674, 21.064], [0.0, 9.266, 24.298], [1.602, 1.63, 21.069], [3.501, 5.491, 22.91], [5.012, 8.519, 18.912], [3.542, 0.962, 19.523], [1.749, 6.604, 23.195], [7.088, 0.322, 15.37], [1.899, 4.124, 20.589], [6.698, 6.597, 18.816], [8.75, 7.973, 24.668], [8.749, 10.415, 24.726], [6.927, 2.954, 20.649], [6.398, 7.108, 13.027], [6.165, 5.86, 16.136], [0.001, 2.766, 22.717], [8.742, 0.5, 19.336], [0.226, 7.965, 20.569], [3.569, 2.833, 20.463], [3.653, 5.28, 16.677], [5.251, 1.355, 23.197], [3.501, 8.018, 22.713], [1.749, 5.164, 24.722], [5.249, 5.164, 24.724], [5.027, 6.999, 17.517], [1.75, 1.354, 23.199], [8.751, 2.724, 24.672], [2.104, 8.989, 19.75], [5.299, 3.853, 20.002], [8.746, 5.164, 24.726], [6.998, 5.49, 22.91], [0.289, 6.929, 18.867], [7.003, 8.019, 22.712], [1.749, 7.973, 24.666], [7.002, 0.242, 22.909], [1.751, 10.414, 24.725], [3.652, 7.856, 20.539], [10.499, 4.018, 24.301], [8.871, 7.434, 16.655], [5.216, 6.659, 21.128], [8.76, 7.144, 20.854], [8.752, 1.356, 23.2], [10.497, 5.491, 22.912], [8.958, 5.662, 18.78], [3.441, 6.511, 18.894], [8.053, 5.989, 15.468], [3.983, 6.436, 13.75], [3.117, 3.368, 18.529], [2.001, 2.696, 15.852], [6.071, 9.755, 12.895], [1.634, 6.948, 14.51], [4.016, 0.61, 12.149], [7.011, 1.691, 19.051], [1.064, 5.299, 16.733], [0.32, 1.803, 16.661], [5.814, 4.577, 13.498], [5.125, 9.918, 15.735], [5.478, 3.205, 17.124], [2.268, 4.768, 15.225], [9.166, 10.493, 17.419], [1.257, 8.272, 16.711], [5.109, 9.306, 21.094], [1.515, 4.328, 11.362], [1.617, 0.622, 13.078], [5.366, 1.554, 21.108]]}, "structure_after_r2SCAN": {"cell_angstrom": [10.5, 10.5, 30.0], "elements": "O O O O O O Si O O O O O Si Si O O Si O O Si O O Si Si O O O Si O Si Si O O O O O Si O O O Si O O Si Si Si O Si Si Si Si Si O O Si Si O O O O O Si O O Si O O O O O O O Hf O Hf Hf O Hf Hf Hf O Hf O O O O O O O Hf Hf O Hf Hf O O O O Hf O O O Hf O O O O Hf O O O O O Hf O O O Hf Hf Hf O Hf O O O Hf Hf O O O O O O O O O O Hf Hf O O O Hf O Po O Po O O O O O O O O Po O Po Ra Po O Ra O Po O O", "tags": "1101110100001111010000111111010101100110101000101111100111111001100000012111212122221221212121112122112121121112211121111222212211221222212111221111111111111111111111", "positions_angstrom": [[10.385, 2.676, 11.646], [2.73, 3.598, 12.782], [5.738, 10.232, 6.386], [2.196, 6.803, 11.938], [6.019, 1.816, 13.342], [3.556, 2.91, 7.368], [6.43, 6.566, 7.614], [3.016, 8.764, 13.494], [1.25, 0.537, 7.499], [0.655, 1.933, 5.379], [3.642, 8.702, 6.824], [6.142, 5.999, 9.136], [6.701, 3.229, 12.874], [5.135, 6.822, 10.082], [10.036, 1.347, 9.194], [8.153, 8.588, 11.734], [0.728, 7.141, 8.015], [2.25, 1.974, 9.557], [9.621, 7.134, 5.469], [8.644, 1.46, 8.354], [10.139, 5.967, 7.773], [3.02, 0.403, 5.706], [5.316, 5.842, 12.853], [0.245, 0.665, 13.83], [5.5, 0.279, 17.668], [10.389, 2.217, 14.19], [0.112, 8.17, 12.074], [2.7, 7.153, 13.48], [0.461, 9.756, 5.274], [6.627, 8.335, 12.12], [0.999, 1.764, 8.536], [4.804, 5.799, 11.313], [2.16, 6.698, 7.363], [0.948, 7.357, 9.637], [6.687, 3.388, 11.292], [4.944, 6.432, 6.9], [1.363, 0.512, 5.883], [7.586, 2.411, 9.137], [9.622, -0.008, 12.89], [7.773, 0.113, 8.127], [3.737, 1.998, 8.58], [8.379, 9.39, 5.957], [8.23, 3.379, 13.411], [7.14, 9.61, 7.014], [4.124, 10.233, 6.764], [3.674, 7.267, 7.535], [6.424, 0.816, 10.969], [10.28, 2.947, 6.364], [1.345, 7.935, 11.069], [9.355, 8.887, 12.761], [2.746, 10.012, 12.444], [6.37, 2.257, 10.157], [4.371, 8.087, 16.551], [0.056, 8.493, 7.42], [9.87, 8.713, 5.967], [5.654, 0.554, 12.354], [0.062, 4.712, 13.063], [2.206, 9.317, 11.076], [10.725, -0.009, 15.33], [1.966, 0.244, 17.612], [6.923, 8.458, 16.626], [9.252, 5.818, 6.416], [8.962, 2.128, 6.902], [5.737, 8.156, 10.797], [9.815, 3.267, 13.055], [9.746, 4.379, 5.773], [3.961, 7.389, 9.13], [6.796, 8.162, 7.678], [7.65, 5.815, 6.822], [4.055, 0.388, 8.257], [0.745, 3.134, 7.679], [4.869, 2.453, 9.69], [5.681, 6.369, 23.425], [8.927, 3.981, 20.595], [5.826, -0.121, 19.724], [8.734, 9.376, 16.049], [5.681, 2.485, 24.898], [7.158, 7.677, 20.704], [3.931, 3.781, 24.528], [2.028, 0.207, 19.667], [2.181, 2.486, 24.901], [7.432, 9.032, 24.526], [10.931, 0.002, 23.14], [7.431, 2.531, 22.944], [10.906, 1.624, 19.2], [5.684, 7.737, 24.896], [5.681, 10.178, 24.95], [9.16, 4.504, 17.06], [3.929, 2.53, 22.943], [2.411, 5.029, 19.235], [3.931, 9.032, 24.526], [9.043, 8.37, 14.256], [7.429, 3.781, 24.528], [0.426, 2.91, 20.848], [7.777, 9.459, 19.931], [2.271, 6.592, 21.289], [3.931, 0.003, 23.136], [0.497, 4.208, 19.279], [9.179, 6.368, 23.426], [0.435, 7.782, 22.94], [10.675, 9.671, 20.224], [9.233, 1.466, 21.283], [0.432, 9.029, 24.527], [1.992, 1.387, 21.288], [3.932, 5.254, 23.139], [5.448, 8.36, 19.123], [3.953, 0.846, 19.702], [2.181, 6.367, 23.424], [7.432, 0.224, 15.539], [2.282, 3.887, 21.027], [7.201, 6.473, 19.038], [9.182, 7.736, 24.897], [9.181, 10.178, 24.955], [7.332, 2.738, 20.894], [6.488, 6.97, 13.004], [6.818, 5.771, 16.314], [0.432, 2.529, 22.946], [9.148, 0.317, 19.528], [0.677, 7.821, 20.819], [3.987, 2.661, 20.712], [4.438, 5.138, 16.62], [5.682, 1.118, 23.425], [3.932, 7.781, 22.941], [2.181, 4.927, 24.951], [5.681, 4.927, 24.953], [5.52, 6.848, 17.641], [2.181, 1.118, 23.428], [9.182, 2.487, 24.901], [2.52, 8.848, 20.11], [5.721, 3.676, 20.314], [9.178, 4.927, 24.954], [7.43, 5.254, 23.138], [0.655, 6.806, 19.13], [7.435, 7.782, 22.94], [2.181, 7.736, 24.895], [7.434, 0.006, 23.138], [2.182, 10.177, 24.953], [4.119, 7.674, 20.732], [10.93, 3.781, 24.53], [9.377, 7.408, 16.774], [5.659, 6.474, 21.349], [9.2, 6.949, 21.082], [9.183, 1.119, 23.429], [10.929, 5.254, 23.14], [9.342, 5.519, 19.055], [3.916, 6.399, 19.048], [8.663, 5.885, 15.664], [4.071, 6.323, 13.75], [3.502, 3.437, 18.868], [2.33, 2.612, 16.16], [6.13, 9.624, 12.991], [1.779, 6.667, 14.686], [4.059, 0.398, 12.211], [7.415, 1.504, 19.271], [1.757, 5.296, 17.209], [0.707, 1.619, 16.886], [5.852, 4.461, 13.5], [5.538, 9.771, 15.954], [5.897, 3.031, 17.372], [2.753, 4.675, 15.612], [9.523, 10.386, 17.609], [1.681, 8.093, 16.945], [5.542, 9.117, 21.311], [1.459, 4.092, 11.474], [1.688, 0.496, 13.154], [5.776, 1.33, 21.339]]}, "run_times": ["melt and quench of 2 cells with the learned potential PET-MAD, 64 runs (166 atoms): 2,063 to 6,003 s each on 4 vCPUs (AMD EPYC, Intel Xeon).", "r²SCAN relaxation, 128 runs (166 atoms): 557 to 3,109 s each on 16 vCPUs (AMD EPYC, Intel Xeon).", "HSE06 single point, 4 runs (166 atoms): 847 to 1,569 s each on 16 vCPUs (AMD EPYC, Intel Xeon)."]}